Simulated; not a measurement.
{"formula": "Na3Y2InO6", "space_group": "C2/m", "property": "relaxed structure and formation energy", "method": {"name": "r²SCAN", "program": "dft", "known_error": "On oxides and halides in our tests, it missed measured formation enthalpies by 0.07 eV per atom and volumes by 1% on average. Its competing phases and elements may have used any of our builds. Put on one zero, their energies agreed within 0.13 meV per atom in nine of ten, but about one magnetic run in fifty ended in another state."}, "notes": ["A learned potential took the relaxation's first steps, and DFT finished it. No distortion of lower symmetry was looked for, except any that an order of spins or orbitals brings, so the crystal may be unstable against one.", "The hull is built from a list of measured and predicted phases of these elements, in the same method. Most of those were relaxed by a learned potential and then loosely by DFT, which in a few left the potential's cell as it was.", "In our tests the cohesive energies of 22 transition metals missed by 0.4 eV per atom on average, and a compound carries its elements' errors in proportion.", "A label such as Na1 counts that element's sites, in the structure's order.", "The formation energy is relative to bcc Na, hcp Y (ferromagnetic in r²SCAN, unlike the real metal; the moments lower that metal by about 40 meV per Y atom), tetragonal In and O₂ molecules.", "Our list of phases has no other structure of this formula, so none was compared.", "The gap in r²SCAN is typically 20 to 30% too narrow, by our tests."], "values": {"formation_energy_eV_per_atom": -2.631, "energy_above_hull_meV_per_atom": 30, "cohesive_energy_eV_per_atom": 5.21, "band_gap_eV": 3.87, "gap_is_direct": false, "least_direct_gap_eV": 4.0, "density_g_per_cm3": 4.75, "volume_Å3_per_atom": 13.32, "magnetic_order": "none", "dimensions_of_bonding": 3, "is_polar": false, "nearest_neighbours_Å": {"In–O": 2.23, "Y–O": 2.28, "Na–O": 2.44}, "neighbours": {"Na1": "6 O (4 at 2.47 and 2 at 2.52 Å) [NaO₆ octahedron, angles 83 to 97°]", "Na2": "6 O (2 at 2.44, 2 at 2.47 and 2 at 2.56 Å) [NaO₆ octahedron, angles 84 to 97°]", "Y": "6 O at 2.28 Å [YO₆ octahedron, angles 83 to 96°]", "In": "6 O at 2.23 Å [InO₆ octahedron, angles 85 to 95°]", "O1": "1 In at 2.23 Å, 2 Y at 2.28 Å and 3 Na (2 at 2.44 and 1 at 2.52 Å)", "O2": "1 In at 2.23 Å, 2 Y at 2.28 Å and 3 Na (2 at 2.47 and 1 at 2.56 Å)"}, "shortest_distances_of_other_pairs_Å": {"Na–Na": 3.23, "Na–In": 3.33, "Y–Y": 3.34, "Y–In": 3.34, "Na–Y": 3.36}, "lowest_mixture_of_other_formulas": [{"formula": "NaYO2", "space_group": "C2/c", "share_of_atoms": 0.667, "formation_energy_eV_per_atom": -3.053, "structure_is_from": "the Materials Project"}, {"formula": "NaInO2", "space_group": "R-3m", "share_of_atoms": 0.333, "formation_energy_eV_per_atom": -1.88, "structure_is_from": "the Materials Project"}], "energy_above_that_mixture_meV_per_atom": 30}, "structure": {"cell": {"a": 5.789, "b": 10.032, "c": 5.829, "beta": 109.2}, "sites": [["Na", "2a", 0, 0, 0], ["Na", "4g", 0, 0.3392, 0], ["Y", "4h", 0, 0.167, 0.5], ["In", "2d", 0, 0.5, 0.5], ["O", "4i", 0.2441, 0, 0.7139], ["O", "8j", 0.2348, 0.3366, 0.7153]], "relaxed_in": "r²SCAN", "before_relaxation": {"source": "a calculated one from the Alexandria database", "space_group": "C2/m", "cell": {"a": 5.853, "b": 10.142, "c": 5.925, "beta": 109.11}, "sites": [["Na", "2a", 0, 0, 0], ["Na", "4g", 0, 0.3395, 0], ["Y", "4h", 0, 0.1669, 0.5], ["In", "2d", 0, 0.5, 0.5], ["O", "4i", 0.2426, 0, 0.7134], ["O", "8j", 0.2352, 0.336, 0.7144]]}}, "notes_on_the_results": {"notes": ["Through its 6 O, each Na shares edges with 6 Na, 4 Y and 2 In, and corners with 4 Y and 2 In. Through its 6 O, Y shares edges with 6 Na, 3 Y and 3 In, and corners with 6 Na. Through its 6 O, In shares edges with 6 Na and 6 Y, and corners with 6 Na.", "No moments survive from a start with parallel spins.", "The band gap is indirect, from the zone-boundary point k = (0, 1, 0) to Γ. The least direct gap lies at Γ. Here k is in the reciprocal axes of the conventional cell."]}, "run_times": {"relaxation_and_ground_state": ["The learned potential PET-MAD, first guess at the structure, which DFT may not use (12 atoms): 11 s on 4 vCPUs (AMD EPYC).", "r²SCAN single point, 2 runs (12 atoms): 11 s (4×4×4 k-mesh, spin-polarised) and 19 s (294 k-points) on 4 vCPUs (Intel Xeon).", "r²SCAN relaxation (12 atoms, 4×4×4 k-mesh, 5 steps): 12 s on 4 vCPUs (Intel Xeon).", "r²SCAN single point with band energies, 2 runs (12 atoms, 4×4×4 k-mesh): 9 s (bands at 10 k-points) and 19 s (bands at 95 k-points) on 4 vCPUs (Intel Xeon).", "Together these used 5.4 vCPU-minutes."]}}